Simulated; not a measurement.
{"formula": "RuPt2Al3", "space_group": "P4/mmm", "property": "electric field gradients and quadrupole couplings", "method": {"name": "r²SCAN", "program": "dft", "known_error": "These runs use's own PAW data, which differ from the ground state's."}, "notes": ["The gradients are for atoms at rest. Vzz is the tensor's principal value of largest size. A coupling is the size of eQVzz/h, for the isotope's tabulated quadrupole moment Q (Stone, IAEA, INDC(NDS)-0833, 2021). A site's number counts its element's sites in the structure's order.", "Spin–orbit coupling is left out, which can move the gradients at and beside Pt. In our tests it moved some heavy elements' by next to nothing, and Bi's in Bi₂Se₃ by over half.", "We haven't compared a gradient at Pt with measurement, so the known error doesn't cover it."], "caution": "Some of these results are doubtful; see the notes after them.", "values": {"sites": {"Ru": {"Vzz_1e21_V_per_m2": 0.98, "asymmetry": 0.0, "isotope": "101Ru", "quadrupole_coupling_size_MHz": 10.9, "highest_NQR_line_MHz": 3.27}, "Pt": {"Vzz_1e21_V_per_m2": -14.3, "asymmetry": 0.0, "Vzz_axis": "along c (along its bonds to Pt and Ru)"}, "Al1": {"Vzz_1e21_V_per_m2": 0.49, "asymmetry": 0.0, "isotope": "27Al", "quadrupole_coupling_size_MHz": 1.73, "highest_NQR_line_MHz": 0.52}, "Al2": {"Vzz_1e21_V_per_m2": 0.31, "asymmetry": 0.0, "isotope": "27Al", "quadrupole_coupling_size_MHz": 1.08, "highest_NQR_line_MHz": 0.325}}}, "structure": {"cell": {"a": 3.096, "c": 8.714}, "sites": [["Ru", "1a", 0, 0, 0], ["Pt", "2g", 0, 0, 0.3352], ["Al", "1d", 0.5, 0.5, 0.5], ["Al", "2h", 0.5, 0.5, 0.1565]], "relaxed_in": "r²SCAN", "starting_structure": "a calculated one from the Alexandria database"}, "ground_state": {"method": "r²SCAN", "program": "dft", "energy_above_hull_meV_per_atom": 59, "magnetic_order": "none"}, "notes_on_the_results": {"notes": ["By Löwdin's projections in the DFT code, Pt's d orbitals hold 9.07 electrons, and dxy + dx²−y² − (dxz + dyz)/2 − dz² is +0.08, with z along the axis of Vzz. These counts move charge from anions to cations, so they compare only between sites with like neighbours, and to about 0.03 electron. A positive imbalance makes Vzz more positive, but uneven p orbitals, which aren't counted, often outweigh it.", "The gradient at Pt is what is left of large parts that cancel.", "At Ru, Al1 and Al2, a coarser mesh of k-points may change the gradient by up to a quarter, or by 0.04 × 10²¹ V/m² where it is small."]}, "run_times": {"this_property": ["r²SCAN single point with electric field gradients (6 atoms, 4,732 k-points): 31 s on 4 vCPUs (Intel Xeon).", "r²SCAN single point with electric field gradients on a coarser k-mesh as a check (6 atoms, 2,250 k-points): 26 s on 4 vCPUs (Intel Xeon).", "r²SCAN single point (6 atoms, 968 k-points): 9 s on 4 vCPUs (AMD EPYC).", "Together these used 4.4 vCPU-minutes."]}}